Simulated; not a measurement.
{"formula": "Cs4La3PuTe8", "space_group": "R-3m", "property": "band gap", "method": {"name": "HSE06, without phonons or spin–orbit coupling", "program": "dft", "known_error": "We have no test on such magnets, and in our tests on four magnetic dioxides of actinides HSE06 missed the measured gap by 0.3 eV on average."}, "notes": ["Whether the gap is direct is left open, since the calculated cell is nearly 4 copies of a smaller one, whose bands it folds together.", "HSE06 with spin–orbit coupling isn't set up here for magnets.", "Spin–orbit coupling, which is left out, splits a partly filled f shell, and may change this gap markedly.", "The remaining notes are on the crystal's structure and ground state.", "A partly filled 5f shell has several states in r²SCAN, and a calculation can end in one that is up to 0.1 eV per atom above the lowest, with another gap and another ranking of the magnetic orders.", "r²SCAN+rVV10 can choose the wrong magnetic order, or give one to a crystal that really has none."], "caution": "The crystal's structure or ground state is in some doubt; see the notes after the results.", "values": {"band_gap_eV": 1.92, "gap_type": null, "least_direct_gap_eV": null, "band_gap_with_spin_orbit_eV": null}, "structure": {"cell": {"a": 9.409, "c": 26.529}, "sites": [["Cs", "3a", 0, 0, 0], ["Cs", "9e", 0.5, 0, 0], ["La", "9d", 0.5, 0, 0.5], ["Pu", "3b", 0, 0, 0.5], ["Te", "6c", 0, 0, 0.2332], ["Te", "18h", 0.1639, 0.8361, 0.5655]], "relaxed_in": "r²SCAN+rVV10", "starting_structure": "a calculated one from the Alexandria database"}, "ground_state": {"method": "r²SCAN+rVV10", "program": "dft", "energy_above_hull_meV_per_atom": 1, "band_gap_eV": 0.88, "band_gap_with_spin_orbit_eV": 0.79, "magnetic_order": "ferromagnetic", "kind_of_order_is_decided_in_this_method": false}, "notes_on_the_results": {"notes": ["The remaining notes are on the crystal's structure and ground state.", "The ground state's moments on plutonium are the spins alone, without the orbital moments that spin–orbit coupling brings. The real moments on plutonium, and their order, may be quite different, or they may vanish.", "The magnetic order is undecided, since the lowest states are too close to rank with confidence."]}, "run_times": {"this_property": ["HSE06 single point with band energies, 2 runs (16 atoms, 16 k-points, bands at 5 k-points, spin-polarised): 8.1 to 11 min each on 32 vCPUs (AMD EPYC).", "PBEsol+U single point, 2 runs (16 atoms, 4 k-points, spin-polarised): 15 to 26 s each on 4 vCPUs (AMD EPYC).", "PBEsol+U search for the lowest filling of the orbitals (16 atoms, 4 k-points, spin-polarised, light settings): 27 s on 4 vCPUs (AMD EPYC).", "Together these used 10 vCPU-hours."]}}